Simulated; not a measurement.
{"formula": "SrCa2P2", "space_group": "P-3m1", "property": "point defect", "of": {"defect": "Ca on Sr's site"}, "method": {"name": "r²SCAN+rVV10 supercell at one k-point, searched from several starting structures in PBEsol, corrected for its size, and set against HSE06's band edges", "program": "VASP 6.6.1, with our DFT code for the band edges and the permittivity, and pydefect 0.10.1 for the correction"}, "notes": ["Charges from +4 to −2 were calculated, in a supercell of 50 atoms whose images lie 11.0 Å apart. There, at one mean-value k-point, away from Γ, VASP relaxed 23 defect structures with PBEsol, and then, with r²SCAN+rVV10, the best at each charge that the defect held. A relaxation stops, often at its first step in the second functional, once it is predicted to gain under 4 meV more in the first or 8 meV in the second, and that gain is counted. One that runs out of steps may have up to 50 meV left. The size correction (after Kumagai and Oba) uses a static permittivity of 12.0 to 14.9 by axis.", "An electron that might trap itself beside it wasn't sought. Only the nearest neighbours are listed, so longer bonds may be left out.", "The remaining notes are on the crystal's structure and ground state.", "The gap in r²SCAN+rVV10 is typically 20 to 30% too narrow, by our tests."], "caution": "Some of these results are doubtful; see the notes after them.", "structure": {"cell": {"a": 4.689, "c": 7.435}, "sites": [["Sr", "1a", 0, 0, 0], ["Ca", "2d", "1/3", "2/3", 0.3532], ["P", "2d", "1/3", "2/3", 0.7555]], "relaxed_in": "r²SCAN+rVV10", "starting_structure": "a calculated one from the Alexandria database"}, "values": {"stable_charges": null, "transition_levels": null, "formation_energy_with_fermi_level_at_valence_band_top_eV": null, "formation_energy_with_fermi_level_in_mid_gap_eV": null}, "ground_state": {"method": "r²SCAN+rVV10", "program": "our DFT code", "energy_above_hull_meV_per_atom": 0, "magnetic_order": "none"}, "notes_on_the_results": {"notes": ["The band edges are HSE06's, by our DFT code, 2.3 eV apart. Aligned by the mean electrostatic potential, HSE06's valence-band top lies 0.24 eV below r²SCAN+rVV10's, and its conduction-band bottom 0.15 eV above r²SCAN+rVV10's, whose gap is 1.93 eV with the supercell's settings. Unless it is said below, a deep level stays put while those edges move, so its depth changes by that edge's shift.", "The defect's levels aren't settled, since at a charge of +4 and +3 the whole cell rearranged. Started from the same rearrangement, the perfect supercell gains nothing that matters in PBEsol, so the rearrangement is the defect's own, and reaches too far for this cell.", "The study goes on without counting those runs of the defect, so none of the numbers below is settled. That leaves no calculated state at a charge of +4 and +3, though one there may be stable. It may lie far lower, so any formation energy below may be far too high, and any charge beyond those that were calculated is a guess. The states that are counted give no level in the gap.", "At a charge of 0, it has 6 P at 3.22 Å and 6 Ca at 3.74 Å, where Sr had 6 P at 3.26 Å and 6 Ca at 3.77 Å.", "Formation energy, not settled: 0.16 eV with the Fermi level in mid-gap (0.16 eV at the valence-band top and 0.16 eV at the conduction-band bottom), under the conditions of growth that favour the defect most, with chemical potentials, counted from the elements at 0 K, of −0.49 eV for Ca and −0.58 eV for Sr, in equilibrium with solid Ca₃P₂ from OQMD. Under the conditions that favour it least, it costs 0.30 eV more.", "At a charge of +4 and +3 at least one starting structure didn't settle, or rearranged the whole cell, and is left out.", "These further numbers aren't settled. States at a charge of +4 and +3 aren't counted, since the whole cell rearranged. If they are counted, then by r²SCAN+rVV10's own states, at +4, +3, +2 and 0, the uncounted state at a charge of +4 misses being stable by 0.83 eV, and the uncounted state at a charge of +3 misses being stable by 0.75 eV."], "on_the_method": {"known_error": "This sort of defect wasn't checked systematically, but donors' levels deeper than 0.1 eV were 0.4 eV from measured ones on average, and anion vacancies' 0.6 eV; formation energies were 0.5 eV off for Schottky and Frenkel pairs, nearly all in halides, and a like calculation of neutral oxygen vacancies was 0.8 eV off."}}, "run_times": {"this_property": ["Our DFT code, r²SCAN single point, 2 runs (5 atoms): 5 s (75 k-points) and 7 s (320 k-points) on 4 vCPUs (AMD EPYC).", "Our DFT code, r²SCAN single point with band energies, 2 runs (5 atoms, 75 k-points): 5 s (bands at 21 k-points) and 9 s (bands at 68 k-points) on 4 vCPUs (AMD EPYC).", "Our DFT code, HSE06 single point with band energies (5 atoms, 75 k-points, bands at 4 k-points): 29 s on 16 vCPUs (AMD EPYC).", "Our DFT code, r²SCAN single point with band energies (5 atoms, 144 k-points, bands at 4 k-points): 7 s on 4 vCPUs (AMD EPYC).", "Our DFT code, r²SCAN DFPT Γ-point phonons, permittivity and Born charges with their ground state (5 atoms, 144 k-points, further k-points of its own for the field's response): 12 s on 16 vCPUs (AMD EPYC).", "pydefect, finite-size charge corrections, 24 runs: 2 to 3 s each on 4 vCPUs (AMD EPYC), summing to 51 s.", "Its runs, timed or not, include those on the perfect crystal, and any on an element, but not those behind its hull of competing phases."]}}